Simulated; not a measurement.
{"formula": "Na3Bi3US8", "space_group": "R-3m", "property": "refractive index and optical absorption", "method": {"name": "r²SCAN+rVV10 by independent particles, moved to HSE06's gap, without excitons, local fields, phonons or spin–orbit coupling", "program": "dft", "known_error": "In our test on PbTe, whose gap spin–orbit coupling nearly closes, this method falsely made it a solar cell of 28% efficiency."}, "notes": ["Spin–orbit coupling, which is left out, splits a partly filled f shell, and may change the gap and this spectrum markedly.", "The onsets share the error of HSE06's gap. We have no test on such magnets, and in our tests on four magnetic dioxides of actinides HSE06 missed the measured gap by 0.3 eV on average.", "The remaining notes are on the crystal's structure and ground state.", "A partly filled 5f shell has several states in r²SCAN, and a calculation can end in one that is up to 0.1 eV per atom above the lowest, with another gap and another ranking of the magnetic orders.", "The ground state's moments on uranium are the spins alone, without the orbital moments that spin–orbit coupling brings. The real moments on uranium, and their order, may be quite different, or they may vanish.", "r²SCAN puts the filled 5f levels of uranium too high and the empty ones too low, so the real gap may be much wider than r²SCAN's.", "The ground state's band edges weren't searched for again with spin–orbit coupling, so its gap with that may be too wide. The ground state's two gaps alone don't show whether spin–orbit coupling has inverted the bands.", "With spin–orbit coupling a gap in r²SCAN+rVV10 is usually too narrow, unless the bands are inverted, so it needn't be nearer the real one than the gap without.", "r²SCAN+rVV10 can choose the wrong magnetic order, or give one to a crystal that really has none."], "caution": "Some of these results are doubtful; see the notes after them.", "values": {"refractive_index_at_long_wavelengths": 2.54, "electronic_permittivity": 6.45, "refractive_index_at_589_nm": 2.69, "refractive_index_at_589_nm_by_polarisation": {"across c": 2.79, "along c": 2.49}, "birefringence_at_long_wavelengths": 0.244, "birefringence_at_589_nm": 0.301, "abbe_number": null, "onset_of_direct_absorption_at_1_per_μm_eV": 2.84, "onset_above_band_gap_eV": 0.67, "onset_of_direct_absorption_at_10_per_μm_eV": 4.12, "direct_absorption_at_589_nm_per_μm": 0, "efficiency_of_an_ideal_solar_cell_0.5_μm_thick_by_direct_absorption_percent": 6.1}, "structure": {"cell": {"a": 8.075, "c": 19.939}, "sites": [["Na", "9d", 0.5, 0, 0.5], ["Bi", "9e", 0.5, 0, 0], ["U", "3a", 0, 0, 0], ["S", "6c", 0, 0, 0.2528], ["S", "18h", 0.1608, 0.8392, 0.0766]], "relaxed_in": "r²SCAN+rVV10", "starting_structure": "a calculated one from the Alexandria database"}, "ground_state": {"method": "r²SCAN+rVV10", "program": "dft", "energy_above_hull_meV_per_atom": 22, "magnetic_order": "antiferromagnetic"}, "notes_on_the_results": {"notes": ["Spin–orbit coupling takes much of r²SCAN+rVV10's gap, so this spectrum, which lacks it, may be far from the real one.", "Every transition is moved up by 1.34 eV, which makes the least direct gap 2.40 eV, as in HSE06. The band gap in HSE06 is 2.17 eV, and without phonons nothing is absorbed between the two.", "The transition across r²SCAN+rVV10's least direct gap is forbidden or nearly so: its Kane energy 2|p|²/m is under 0.01 eV. The first transition at that point whose mean Kane energy is 1 eV or more lies 2.36 eV higher.", "Direct absorption that is under 1 per μm, but can still matter in a thick piece, begins at the least direct gap of 2.40 eV.", "Some polarisation reaches 1 per μm at 2.54 eV, but from 2.61 to 2.79 eV none does, and only at 3.80 eV do they all. By axis, it is first reached at 2.82 eV across c and 2.56 eV along c. In between, the strongest absorption falls back to 0.22 per μm, at 2.64 eV.", "Up to 9 eV, the mean ε₂, smoothed by 0.1 eV, has a peak of 18 at 5.3 eV.", "The mean index rises by 0.1358 from 656 to 486 nm, for an Abbe number of 12.5, which doesn't count, since the crystal absorbs at or near those wavelengths.", "Sunlight (AM1.5G) offers 11.2 mA/cm² above the band gap of 2.17 eV, of which a film 500 nm thick on a mirror, with no reflection at its front, absorbs 3.6 by direct transitions. With only the radiative loss of a perfect absorber with that gap, a film's efficiency would be 6.1%. That is as uncertain as the absorption near the edge.", "The shift exceeds the gap that it corrects, so the strength of the absorption near the edge is uncertain. Where that absorption is strong, the index is uncertain too, even at long wavelengths. In a magnet one shift for all transitions is crude, and those within an ion's own shell, which colour many such crystals, are missing. Its magnetic order, with its orbitals, has less symmetry than the given structure, and so adds to any difference between polarisations. Domains, or warmth, would average that part out. With Bi and uranium, spin–orbit coupling could lower the edge by anything from almost nothing to about 1.2 eV, and no value from this spectrum is corrected for that. If p, d or f levels of Bi and uranium form a band edge, spin–orbit coupling mixes them, which can brighten a weak or forbidden transition, though not one that parity forbids, and can shrink the spread between polarisations. r²SCAN+rVV10 misplaces the f levels of uranium, so the transitions from or to them are unreliable.", "The order of its spins splits polarisations that the given structure makes alike, so the spread of the onsets is unsure, and the birefringence may owe something to that order.", "A weaker band lies below the main absorption, and the onset at 1 per μm may be either's.", "The remaining notes are on the crystal's structure and ground state.", "In its magnetic order, a distortion strains the crystal by up to 0.3%, which is averaged out in the structure that is given."]}, "run_times": {"this_property": ["HSE06 single point with band energies, 2 runs (30 atoms, 12 k-points, bands at 8 k-points, spin-polarised): 16 to 44 min each on 32 vCPUs (Intel Xeon).", "PBEsol+U single point, 2 runs (30 atoms, 4 k-points, spin-polarised): 17 s to 2.0 min each on 4 vCPUs (Intel Xeon).", "PBEsol+U search for the lowest filling of the orbitals (30 atoms, 4 k-points, spin-polarised, light settings): 2.3 min on 4 vCPUs (Intel Xeon).", "r²SCAN+rVV10 single point with independent-particle optics, 2 runs (30 atoms, 60 k-points, spin-polarised): 2.6 min (1 k-point for the optics, 69 empty bands) and 42 min (160 empty bands, k·p interpolation between the k-points) on 16 vCPUs (Intel Xeon).", "Together these used 44 vCPU-hours."]}}